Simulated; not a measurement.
{"formula": "Ag3Au3Ga2", "space_group": "Cmcm", "property": "plasma frequency and Fermi velocity", "method": {"name": "r²SCAN", "program": "The DFT code and BoltzTraP2 26.3.1", "known_error": "In our tests on 28 metals, its plasma frequencies missed the measured ones by 13% in the median and were mostly too high, most of all in the magnets Fe and FeSn, at 1.7 and 2.6 times the measured."}, "notes": ["BoltzTraP2 interpolated the bands from 2320 irreducible k-points. The sums over the Fermi surface are at 300 K, without spin–orbit coupling. The plasma frequency is Drude's, unscreened. All electrons are taken to have one mean free path λ, which isn't calculated. Correlations that make electrons heavier are left out."], "structure": {"cell": {"a": 4.347, "b": 9.656, "c": 13.584}, "sites": [["Ag", "4c", 0, 0.2183, 0.25], ["Ag", "8f", 0, 0.4358, 0.1011], ["Au", "4c", 0, 0.9257, 0.25], ["Au", "8f", 0, 0.1186, 0.0583], ["Ga", "8f", 0, 0.2583, 0.6121]], "relaxed_in": "r²SCAN", "starting_structure": "a calculated one from the Alexandria database"}, "values": {"plasma_frequency_eV": 5.57, "rms_fermi_velocity_1e5_m_per_s": 8.69, "resistivity_times_mean_free_path_1e-16_ohm_m2": 14.6, "lowest_plasma_frequency_eV": 4.87, "highest_plasma_frequency_eV": 6.27, "resistivity_times_mean_free_path_along_best_axis_1e-16_ohm_m2": 12.0, "resistivity_times_mean_free_path_along_worst_axis_1e-16_ohm_m2": 19.3}, "ground_state": {"method": "r²SCAN", "program": "dft", "energy_above_hull_meV_per_atom": 60, "magnetic_order": "none"}, "notes_on_the_results": {"notes": ["The plasma frequency is 6.27 eV along a, 5.50 along c and 4.87 along b, with a root mean square of 5.57. On their own k-mesh, these sums have 0.28 states per eV and atom at the Fermi level.", "The resistivity times λ is 12.0 × 10⁻¹⁶ Ω m² along a, 14.3 along c and 19.3 along b, with a harmonic mean of 14.6."]}, "run_times": {"this_property": ["r²SCAN single point with band energies, 13 runs (16 atoms, 160 k-points): from 18 s (bands at 60 k-points) to 78 s (bands at 320 k-points) on 16 vCPUs, summing to 11 min.", "BoltzTraP2, band interpolation and Boltzmann transport, 5 runs (16 atoms, 9 bands): from 8 s (60 irreducible k-points) to 43 s (2,320 irreducible k-points) on 4 vCPUs (AMD EPYC), summing to 92 s.", "Together these used 2.9 vCPU-hours."]}}